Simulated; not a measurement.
{"formula": "CsAuSe", "space_group": "Cmcm", "property": "orbital make-up of the electronic states", "method": {"name": "r²SCAN+rVV10, with Löwdin's projections of the states", "program": "our DFT code", "known_error": "In our tests on 61 crystals, our DFT code and VASP agreed within 0.05 eV on a centre and 1 point on a share nine times in ten, but another choice of orbitals often changes a share by 10 to 60% of itself, and typically moves a centre by 0.1 eV, or by 0.3 for an early metal's d and 0.7 for a metal's p."}, "notes": ["Our DFT code projects the states on free atoms' orbitals, made orthogonal by Löwdin's method, and our own script averages over energy, so counts and shares are approximate.", "A shell's centre is the mean energy of the middle 80% of its filled states, over all its element's atoms, and its marks are the means around their 10% and 90% points. Its count includes its share of the bonds, so a formally empty shell has one too.", "Energies are from the valence-band top, and states are counted down to −12 eV, or −17 for Cs 5p and Se 4p. A shell may have gaps between its marks, so its centre is a mean and needn't be a level. Weight in a distant band can pull a mark far out, and the centre too.", "The shares of the highest filled and the lowest empty state are means over any states that are degenerate with them. Those within 0.3 eV can differ, since a flatter band nearby can outweigh that state.", "The empty d shell of Cs isn't projected on, so the other atoms' shares take in part of that weight.", "These states are calculated without spin–orbit coupling, which would split Au 5d, Cs 5p and Se 4p.", "The remaining notes are on the crystal's structure and ground state.", "The gap in r²SCAN+rVV10 is typically 20 to 30% too narrow, by our tests."], "caution": "Some of these results are doubtful; see the notes after them.", "structure": {"cell": {"a": 7.096, "b": 8.64, "c": 6.822}, "sites": [["Cs", "4c", 0, 0.3722, 0.25], ["Au", "4a", 0, 0, 0], ["Se", "4c", 0, 0.7991, 0.25]], "relaxed_in": "r²SCAN+rVV10", "starting_structure": "a calculated one from the Open Quantum Materials Database"}, "values": {"filled_shells": {"Cs 5p": {"electrons_per_atom": 6.0, "centre_eV": -8.66, "lower_mark_eV": -9.0, "upper_mark_eV": -8.4}, "Au 5d": {"electrons_per_atom": 9.6, "centre_eV": -3.4, "lower_mark_eV": -4.8, "upper_mark_eV": -2.2}, "Se 4p": {"electrons_per_atom": 4.9, "centre_eV": -2.4, "lower_mark_eV": -5.3, "upper_mark_eV": -0.6}}, "shares_within_0.3_eV_of_the_valence_band_top_percent": {"Se 4p": 76, "Au 5d": 20, "the rest": 4}, "shares_within_0.3_eV_of_the_conduction_band_bottom_percent": {"Se 4p": 8, "Au 5d": 5, "the rest": 88}, "shares_of_the_highest_filled_state_percent": {"Se 4p": 79, "Au 5d": 19, "the rest": 2}, "shares_of_the_lowest_empty_state_percent": {"Se 4p": 7, "Au 5d": 6, "the rest": 88}}, "ground_state": {"method": "r²SCAN+rVV10", "program": "our DFT code", "energy_above_hull_meV_per_atom": 0, "magnetic_order": "none"}, "notes_on_the_results": {"notes": ["The highest energy at which Cs 5p holds most of the states is −8.35 eV, and the next band begins 2.60 eV above that.", "The rest of the states lies in shells that aren't named, such as most elements' outer s, or in no orbital, as between the atoms. At the conduction-band bottom it is so large that the named shells are a poor description. Most metals' empty p shells aren't projected on, so their neighbours' counts and shares take in part of that weight.", "The remaining notes are on the crystal's structure and ground state.", "The crystal's relaxation began in space group P2_1/m with 6 atoms in the primitive cell, and ended within 0.03 Å of the higher symmetry of space group Cmcm.", "Learned potentials relaxed some other structures of this formula and put them higher, and DFT didn't calculate them, so one may still be lower."]}, "run_times": {"this_property": ["Our DFT code, r²SCAN+rVV10 single point with density of states (6 atoms, 100 k-points, 800-point k-mesh for the density of states): 25 s on 16 vCPUs (Intel Xeon)."]}}